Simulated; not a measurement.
{"formula": "C11H15N5O6", "space_group": "P2_1", "property": "Bader charges", "method": {"name": "r²SCAN+rVV10, with Bader's analysis of the density", "program": "our DFT code", "known_error": "In our tests on over 100 crystals, our DFT code's and VASP's mean charges of an element differed by 0.01 e in the median, and by about 0.3 e at most, in perchlorates, where our DFT code's match a calculation with all the electrons."}, "notes": ["Sites are numbered by element in the order of the structure's list, and are given only where an element's atoms differ by 0.05 e or more.", "A Bader charge is not an oxidation state: in a salt it's usually smaller, and in an alloy it also counts how the atoms share the space.", "Our own script averages the atoms' charges, and gives any maximum of the density on a bond between two like atoms of a non-metal or metalloid to those atoms.", "The remaining notes are on the crystal's structure and ground state.", "In a crystal of molecules, the gap in r²SCAN+rVV10 was typically 35 to 45% narrower than by G₀W₀ in our tests."], "values": {"mean_charges_e": {"C": 0.59, "H": 0.28, "O": -0.97, "N": -0.99}, "charges_of_unlike_sites_e": {"C1": 0.0, "C2": 0.44, "C3": 0.5, "C4": 0.66, "C5": 0.51, "C6": 0.36, "C7": 0.86, "C8": 1.07, "C9": 0.47, "C10": 0.49, "C11": 1.16, "H1": 0.05, "H2": 0.05, "H3": 0.06, "H4": 0.63, "H5": 0.12, "H6": 0.05, "H7": 0.04, "H8": 0.18, "H9": 0.1, "H10": 0.04, "H11": 0.64, "H12": 0.5, "H13": 0.64, "H14": 0.64, "H15": 0.51, "O1": -1.19, "O2": -1.09, "O3": -1.2, "O4": -0.54, "O5": -1.28, "O6": -0.52, "N1": -1.3, "N2": -1.3, "N3": -1.28, "N4": 0.27, "N5": -1.34}, "mean_basin_volumes_Å3": {"C": 7.6, "H": 4.2, "O": 16.1, "N": 13.5}}, "structure": {"cell": {"a": 4.638, "b": 7.373, "c": 18.569, "beta": 95.08}, "sites": [["C", "2a", 0.0103, 0, 0.3402], ["C", "2a", 0.011, 0.1425, 0.1618], ["C", "2a", 0.0515, 0.0691, 0.6572], ["C", "2a", 0.0794, 0.4159, 0.0956], ["C", "2a", 0.1462, 0.8712, 0.3969], ["C", "2a", 0.1658, 0.3068, 0.1553], ["C", "2a", 0.1834, 0.9587, 0.2762], ["C", "2a", 0.1954, 0.3776, 0.821], ["C", "2a", 0.1975, 0.703, 0.3515], ["C", "2a", 0.21, 0.6032, 0.8923], ["C", "2a", 0.2804, 0.7228, 0.9507], ["H", "2a", 0.0076, 0.8418, 0.4401], ["H", "2a", -0.0114, 0.472, 0.3003], ["H", "2a", 0.0217, 0.1422, 0.3561], ["H", "2a", 0.0955, 0.4131, 0.423], ["H", "2a", 0.1915, 0.5438, 0.091], ["H", "2a", 0.2161, 0.4635, 0.6729], ["H", "2a", 0.2543, 0.138, 0.6742], ["H", "2a", 0.2354, 0.2497, 0.7955], ["H", "2a", 0.38, 0.0384, 0.2768], ["H", "2a", 0.3922, 0.6325, 0.3742], ["H", "2a", 0.4012, 0.8557, 0.577], ["H", "2a", 0.3812, 0.0751, -0.0014], ["H", "2a", 0.43, 0.173, 0.4379], ["H", "2a", 0.4809, 0.8828, 0.4707], ["H", "2a", 0.4678, 0.2783, 0.9565], ["O", "2a", 0.0856, 0.9791, 0.5905], ["O", "2a", 0.251, 0.7708, 0.2809], ["O", "2a", 0.4162, 0.9468, 0.4253], ["O", "2a", 0.4245, 0.3125, 0.2666], ["O", "2a", 0.432, 0.3059, 0.4457], ["O", "2a", 0.4496, 0.9948, 0.8169], ["N", "2a", 0.0172, 0.9935, 0.2068], ["N", "2a", 0.1307, 0.8794, 0.9551], ["N", "2a", 0.335, 0.4384, 0.8804], ["N", "2a", 0.3926, 0.3746, 0.2041], ["N", "2a", 0.4916, 0.6882, 0.0018]], "relaxed_in": "r²SCAN+rVV10", "starting_structure": "a measured one from the Crystallography Open Database"}, "ground_state": {"method": "r²SCAN+rVV10", "program": "our DFT code", "energy_above_hull_meV_per_atom": 288, "magnetic_order": "none"}, "notes_on_the_results": {"notes": ["The remaining notes are on the crystal's structure and ground state.", "Its volume ends 6% smaller than in the measured structure from which it began. The calculation leaves out thermal and zero-point expansion."]}, "run_times": {"this_property": ["Our DFT code, r²SCAN+rVV10 single point with Bader charges (74 atoms, 64 k-points): 92 s on 16 vCPUs (Intel Xeon)."]}}